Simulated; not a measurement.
{"formula": "Ga2TeSe2", "space_group": "I4_1md", "property": "point defect", "of": {"defect": "Se vacancy"}, "method": {"name": "r²SCAN+rVV10 supercell at one k-point, searched from several starting structures in PBEsol, corrected for its size, and set against HSE06's band edges", "program": "VASP 6.6.1, with our DFT code for the band edges and the permittivity, and pydefect 0.10.1 for the correction", "known_error": "Seven anion vacancies' levels were 0.6 eV from measured ones on average; formation energies were 0.5 eV off for Schottky and Frenkel pairs, nearly all in halides, and a like calculation of neutral oxygen vacancies was 0.8 eV off."}, "notes": ["Charges from +2 to −2 were calculated, in a supercell of 50 atoms whose images lie 10.7 Å apart. There, at one mean-value k-point, away from Γ, VASP relaxed 14 defect structures with PBEsol, and then, with r²SCAN+rVV10, the best at each charge that the defect held. A relaxation stops, often at its first step in the second functional, once it is predicted to gain under 4 meV more in the first or 8 meV in the second, and that gain is counted. One that runs out of steps may have up to 50 meV left. The size correction (after Kumagai and Oba) uses a static permittivity of 7.8 to 9.5 by axis.", "The remaining notes are on the crystal's structure and ground state.", "The gap in r²SCAN+rVV10 is typically 20 to 30% too narrow, by our tests.", "With spin–orbit coupling a gap in r²SCAN+rVV10 is usually too narrow, so it needn't be nearer the real one than the gap without."], "caution": "Some of these results are doubtful; see the notes after them.", "structure": {"cell": {"a": 7.279, "c": 10.672}, "sites": [["Ga", "8b", 0, 0.2252, 0], ["Te", "4a", 0, 0, 0.5994], ["Se", "8b", 0, 0.2497, 0.2256]], "relaxed_in": "r²SCAN+rVV10", "starting_structure": "a calculated one from the Materials Project"}, "values": {"host_band_gap_eV": 2.52, "stable_charges": [2, 0, -1, -2], "transition_levels": [{"charges": "+2/0", "above_valence_band_eV": 0.3, "below_conduction_band_eV": 2.22}, {"charges": "0/-1", "above_valence_band_eV": 1.64, "below_conduction_band_eV": 0.88}, {"charges": "-1/-2", "above_valence_band_eV": 1.73, "below_conduction_band_eV": 0.8}], "formation_energy_with_fermi_level_at_valence_band_top_eV": {"+2": 1.02, "+1": 2.23, "0": 1.62, "-1": 3.27, "-2": 4.99}, "formation_energy_with_fermi_level_in_mid_gap_eV": 1.62, "growth_for_these_energies": {"favours_the_defect": "most", "chemical_potentials_from_elements_at_0_K_eV": {"Se": -0.81}, "in_equilibrium_with": ["solid GaSe from the Materials Project", "solid GaTe from the Materials Project"]}, "opposite_growth": {"chemical_potentials_from_elements_at_0_K_eV": {"Se": -0.47}, "in_equilibrium_with": ["elemental Te", "solid Ga₂Se₃ from the Materials Project"], "adds_to_formation_energy_eV": 0.34}, "unpaired_electrons": {"+2": 0, "0": 0, "-1": 1, "-2": 0}, "capture_of_a_carrier": {"charge_before": -1, "captures": "hole", "zero_phonon_line_eV": 1.64, "relaxation_energy_eV": 0.65, "mean_phonon_energy_meV": 13, "huang_rhys_factor": 49.6, "classical_barrier_to_nonradiative_capture_eV": 0.37, "emission_peak_if_radiative_eV": 0.99, "emission_width_at_300_K_eV": 0.44}}, "ground_state": {"method": "r²SCAN+rVV10", "program": "our DFT code", "energy_above_hull_meV_per_atom": 0, "magnetic_order": "none"}, "notes_on_the_results": {"notes": ["Aligned by the mean electrostatic potential, HSE06's valence-band top lies 0.24 eV below r²SCAN+rVV10's, and its conduction-band bottom 0.27 eV above r²SCAN+rVV10's, whose gap is 2.01 eV with the supercell's settings. These values leave out spin–orbit coupling, which narrows the ground state's gap by 0.17 eV. Unless it is said below, a deep level stays put while those edges move, so its depth changes by that edge's shift.", "The level (+2/0) takes more than one electron at once (negative U), and there the charge +1 lies 0.91 eV higher.", "At a charge of +2, one Ga atom nearby moves 1.2 Å away from the site, and then has 2 Se at 2.46 Å and 2 Te at 2.53 to 2.93 Å, while one other Ga atom moves 0.8 Å away from the site. At a charge of 0, its 3 nearest Ga (at first 2.41 to 2.46 Å away) move by up to 0.7 Å outwards and 0.5 Å inwards. At a charge of −1, with one unpaired electron and 73% of the atoms' spin on two Ga and two Te, its 3 nearest Ga (at first 2.41 to 2.46 Å away) move by 0.2 to 0.6 Å inwards. At a charge of −2, its 3 nearest Ga (at first 2.41 to 2.46 Å away) move by 0.3 to 0.7 Å inwards.", "At a charge of −1 the defect can capture a hole from the valence-band top, which frees 1.64 eV. The atoms then move, by 11.5 amu^½ Å in mass-weighted distance, and give 0.65 eV to phonons, so the emission peaks at 0.99 eV. Of that relaxation, 0.07 eV is the correction for the cell's size, mostly for the ions' polarisation beyond it. The motion and its forces are only those within the cell. By the forces that set off that motion, the phonons' mean energy is 13 meV, and so the Huang–Rhys factor is 50. That makes the band 0.22 eV wide at half its height in the cold, and 0.44 eV at 300 K. The two states' parabolas cross 0.37 eV up, which is the classical barrier to capture without light. Any error in HSE06's gap passes into these energies. Stiff modes rule the phonons' mean energy, so the Huang–Rhys factor is a lower bound. In our tests in GaN, this method's emission peaks were 0.15 to 0.9 eV too low.", "With the Fermi level less than 0.03 eV below the conduction-band bottom its energy is below zero, so it would form until it had pushed the Fermi level back.", "The charge −1 is stable by only 0.04 eV, which is within this method's error, so it may not be stable at all. Only the nearest neighbours are listed, so longer bonds may be left out. HSE06 often makes so wide a gap too narrow, by a few tenths of an eV or, in the widest, by over 2 eV, so levels may lie further from one edge or both than is given, and one just inside the true gap may be missed. The edges' error also passes into the formation energies of charged states, and of those with a shallow or localised carrier."]}, "run_times": {"this_property": ["Our DFT code, r²SCAN single point, 2 runs (10 atoms): 11 s (75 k-points) and 16 s (5×5×5 k-mesh) on 4 vCPUs (Intel Xeon 6975P-C).", "Our DFT code, r²SCAN single point with band energies, 3 runs (10 atoms, 75 k-points): from 13 s (bands at 4 k-points) to 23 s (bands at 43 k-points) on 4 vCPUs, summing to 56 s.", "Our DFT code, HSE06 single point with band energies (10 atoms, 75 k-points, bands at 1 k-point): 83 s on 16 vCPUs (AMD EPYC).", "Our DFT code, r²SCAN DFPT Γ-point phonons, permittivity and Born charges with their ground state (10 atoms, 75 k-points, further k-points of its own for the field's response): 49 s on 16 vCPUs (AMD EPYC).", "pydefect, finite-size charge corrections, 15 runs: 2 to 3 s each on 4 vCPUs, summing to 39 s.", "Its runs, timed or not, include those on the perfect crystal, and any on an element, but not those behind its hull of competing phases."]}}